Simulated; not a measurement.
{"formula": "ZnMnO2", "space_group": "Pna2_1", "property": "altermagnetism and spin splitting", "method": {"name": "r²SCAN+U (U = 1.7 eV on Mn)", "program": "dft", "known_error": "Its classing of a given order agreed with a second analysis for all 137 antiferromagnets in our tests, and r²SCAN overstated the largest splitting by 40% in the one metal that we set against photoemission (Yang et al., arXiv:2405.12575)."}, "notes": ["The remaining notes are on the crystal's structure and ground state.", "In our tests on oxides of divalent Mn or Ni, the gap in r²SCAN with a U was mostly too narrow, by up to 1.8 eV.", "r²SCAN+U can choose the wrong magnetic order, or give one to a crystal that really has none."], "values": {"is_altermagnet": true, "largest_spin_moment_within_a_sphere_μB": 4.03, "wave_type": "d", "mean_splitting_in_the_top_1_eV_of_filled_states_eV": 0.014, "mean_splitting_in_the_bottom_1_eV_of_empty_states_eV": 0.0, "largest_splitting_in_those_filled_states_eV": 0.106, "is_clearly_below_other_sorts_of_order": true, "best_other_order_less_best_altermagnet_meV_per_magnetic_atom": 14}, "structure": {"cell": {"a": 5.697, "b": 6.635, "c": 5.319}, "sites": [["Zn", "4a", 0.0792, 0.1253, 0], ["Mn", "4a", 0.0839, 0.6244, 0.0004], ["O", "4a", 0.0765, 0.1184, 0.6285], ["O", "4a", 0.0907, 0.6318, 0.613]], "relaxed_in": "r²SCAN+U (U = 1.7 eV on Mn)", "starting_structure": "a calculated one from the Alexandria database"}, "ground_state": {"method": "r²SCAN+U", "program": "dft", "energy_above_hull_meV_per_atom": 9, "magnetic_order": "antiferromagnetic"}, "notes_on_the_results": {"notes": ["In the calculated order, spins are opposed in all of the Mn–Mn pairs at 3.27 Å and in all at 3.30 Å. The real crystal's pattern can be another.", "It is an altermagnet, of d-wave type. No translation or inversion takes one spin's atoms to the other's, but a twofold screw rotation does. So the two spins' bands are split, with a sign that changes across two surfaces through Γ. Of the orders that were searched, the best that isn't an altermagnet lies 14 meV per Mn higher. That compares the best order of each sort on the structure and k-points of the search's rougher runs, and so leaves out what each gains by relaxing. An order that alternates from cell to cell is no altermagnet. For each of the 7 distinct ways to double the cell, the one that is most like this order was also run, with no atom moved from this order's own relaxed structure. The lowest of those, which alternates across the (011) planes, lies 16 meV per Mn higher. The energy that is given for the best other order counts the lowest of the doubled cells too.", "The splittings leave out spin–orbit coupling, and are between each band and the same band of the other spin at its k-point. A mean splitting is over a mesh of 1,009 k-points that is skewed to keep off the planes where symmetry allows no splitting. The largest splitting found in the top 1 eV of the filled states is 0.11 eV, between −0.51 and −0.40 eV from the valence top, at a point near k = (0, 0.2, 0.36). Bands are paired in order of energy, which understates a splitting where they cross. Here k is in the reciprocal axes of the conventional cell."]}, "run_times": {"this_property": ["r²SCAN+U single point with band energies (16 atoms, 200 k-points, bands at 504 k-points, spin-polarised): 77 s on 16 vCPUs (AMD EPYC).", "r²SCAN+U single point, 8 runs (spin-polarised): from 15 s (16 atoms, 128 k-points) to 39 s (32 atoms, 4×4×4 k-mesh) on 16 vCPUs (AMD EPYC), summing to 3.4 min.", "Together these used 75 vCPU-minutes."]}}